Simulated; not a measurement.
{"material": "amorphous SiO₂/largely crystalline HfO₂ with an oxide layer of 50% Ca and 50% La, at 3.6×10¹⁴ cations/cm²", "family": "thinner and thicker dipole layers between amorphous silica and largely crystalline hafnia", "design": {"dopant": "Ca", "codopant": "La", "share": 50, "cations": 4}, "added_cations_1e14_per_cm2": {"Ca": 1.81, "La": 1.81}, "method": "Learned potentials made this structure. NEP89 quenched the two films, and PET-MAD relaxed them, and then, with every mass set to 25 u, melted the middle of the stack at 5000 K, held it at 3200 K for 4.5 ps, cooled it to 1400 K in 9 ps and then to 100 K, and relaxed it. r²SCAN at 500 eV (PAW, Γ point, dipole correction) then relaxed it for up to 12 steps, towards 0.12 eV/Å. Atoms tagged 0 stayed where the potentials put them, and those tagged 2 moved as one body. The undoped stacks' and crystalline oxides' values were calculated beforehand in the DFT code, with the same PAW files. A threshold shift is the vacuum step of a blank, which is the same stack with a layer of HfO₂, less this stack's. The blank's layer has as many cations as this one. What HSE06 adds to the blank is taken from a blank with eight. No cell was tested for whether bonds still join the silica to the hafnia.", "check_against_measurements": "At this dose the method failed its check. With La, Al and Y, mean shifts from the blank were 0.165 V off, where predicting no shift gives 0.166, though the three came out in the measured order. From the stack with no layer, which wasn't the check's zero, they were 0.05 V off. The measured values were interpolated or scaled from other doses, and the other elements and quantities are unchecked at this one. No measured shift was compared for Ca. Measured with La alone, in other stacks: −55 mV for each 10¹⁴/cm² (Suarez-Segovia et al., IEEE Electron Device Letters), and −0.35 V from a cap of unknown dose (Sato et al., VLSI Symposium 2008).", "limits": "There is no silicon channel, gate metal or fixed charge, and the layer was put at the interface by hand. The potentials have no explicit long-range electrostatics. PET-MAD's energies favour large dipoles more than r²SCAN's do, so it probably exaggerates differences between layers. The slab's free faces can set its gap. The melt's height is fixed by an assumed volume for each oxide, which the added thickness mostly repeats.", "note": "This is one small glass. Its step scatters from glass to glass by 0.6 to 1.2 V, depending on the layer, so only the mean of many is a prediction. A state's shares are as the DFT code divides it among the atoms, and another division would give other shares.", "zero_of_the_shifts": "The blank only adds HfO₂ to HfO₂, which should shift nothing, yet its vacuum step lies 0.21 ± 0.05 V from that of the stack with no layer, for an unknown cause. So the zero of these shifts is unsure by about that much, and those from the blank were mostly more negative than the measured ones.", "threshold_shift_of_all_cells_V": {"mean": -0.35, "standard_error": 0.078, "cells": 127, "mean_from_the_stack_with_no_layer": -0.136}, "r2SCAN": {"vacuum_step_hafnia_less_silica_eV": -1.038, "slab_gap_eV": 4.353, "highest_filled_state_shares": {"O": 0.95, "Si": 0.03, "Hf": 0.01, "Ca": 0.02, "La": 0.0}, "lowest_empty_state_shares": {"O": 0.5, "Si": 0.02, "Hf": 0.36, "Ca": 0.03, "La": 0.09}, "threshold_shift_V": -0.336, "largest_force_left_eV_per_angstrom": 0.044, "dopants": {"Ca": {"effective_coordination_number": 3.93, "oxygen_bond_angstrom": 2.34, "share_of_its_oxygens_on_Si": 0.56, "share_of_its_oxygens_on_Hf": 0.56}, "La": {"effective_coordination_number": 6.01, "oxygen_bond_angstrom": 2.482, "share_of_its_oxygens_on_Si": 0.5, "share_of_its_oxygens_on_Hf": 0.92}}, "Si_O_Si_bridges": 41, "oxygens_on_one_Si": 14, "O_O_bonds": 0}, "structure_from_the_learned_potentials": {"cell_angstrom": [10.5, 10.5, 28.0], "elements": "O O O O Si O Si O O O O O Si O O Si Si Si O Si Si O O O Si O Si O O Si O O O Si O O O O O Si Si O O Si O O O O O Si Si O O O O O O Si Si O Si O O O Si Si O O Si O O Si O Hf Hf O O O O O O O O O O O O Hf O O Hf Hf O O O Hf Hf O O Hf O Hf Hf O Hf Hf Hf Hf O O Hf O Hf O O O O O O O O O O Hf O O O O Hf Hf Hf Hf O O O O Hf O Hf O O Hf O O O Ca O O O La O Ca La", "tags": "010011110010000101000110111100010010000011101100100010111111000110101101212112222211122112221222111211121121112222121111211121222112122222212111111111111", "positions_angstrom": [[7.958, 3.794, 7.833], [5.75, 8.398, 10.334], [5.118, 6.359, 5.532], [9.864, 5.05, 6.282], [2.899, 9.698, 9.705], [0.843, 2.83, 9.987], [3.662, 4.682, 11.142], [6.811, 1.168, 14.937], [9.252, 0.925, 7.984], [0.346, 1.408, 5.851], [5.002, 3.951, 11.724], [6.62, 9.999, 7.846], [1.799, 3.466, 8.795], [5.679, 4.941, 7.621], [5.818, 0.955, 5.673], [10.498, 7.45, 12.394], [1.825, 1.175, 6.528], [4.466, 7.851, 11.275], [1.164, 7.209, 6.739], [4.845, 2.131, 6.224], [5.746, 4.946, 5.989], [6.534, 3.352, 9.876], [6.809, 2.237, 12.499], [1.703, 10.051, 6.534], [0.894, 1.333, 10.644], [1.584, 4.496, 14.872], [7.835, 6.184, 11.895], [7.753, 4.558, 11.83], [5.318, 7.782, 7.862], [0.31, 5.913, 7.313], [3.46, 8.271, 6.187], [8.973, 6.93, 12.846], [8.858, 8.914, 9.013], [5.643, 9.071, 8.795], [3.106, 8.715, 10.965], [2.117, 8.838, 8.613], [7.311, 4.863, 5.524], [4.976, 3.59, 5.472], [1.847, 2.175, 7.816], [2.095, 8.552, 7.014], [9.33, 7.487, 9.604], [0.541, 8.71, 13.268], [7.544, 0.323, 10.206], [9.296, 1.217, 6.354], [4.73, 8.348, 12.79], [3.092, 4.035, 9.735], [4.357, 10.012, 9.113], [9.771, 6.56, 8.339], [8.116, 6.718, 10.382], [6.4, 3.652, 8.305], [5.002, 7.804, 6.262], [8.697, 2.614, 5.778], [10.47, 7.68, 10.778], [8.28, 0.032, 5.805], [10.129, 0.381, 10.316], [1.003, 1.303, 12.249], [4.044, 6.278, 11.017], [8.844, 0.053, 9.34], [7.603, 2.274, 14.029], [0.812, 6.121, 12.778], [6.719, 10.214, 6.209], [3.318, 1.574, 5.951], [5.481, 2.404, 7.734], [2.677, 4.434, 12.45], [1.079, 7.747, 17.71], [8.514, 4.124, 6.336], [2.231, 0.589, 10.084], [6.064, 8.851, 5.584], [6.556, 3.515, 11.477], [9.139, 1.915, 13.78], [1.253, 4.799, 8.046], [2.002, 5.442, 13.609], [6.23, 2.51, 20.704], [8.825, 9.698, 18.223], [7.695, 2.508, 22.097], [7.546, 0.829, 17.835], [9.789, 9.923, 16.502], [0.977, 6.01, 20.707], [0.977, 9.515, 20.704], [0.98, 2.513, 20.714], [8.953, 9.523, 20.506], [3.741, 7.764, 22.463], [10.32, 8.176, 18.66], [4.923, 2.714, 16.706], [2.34, 4.43, 18.262], [6.547, 4.256, 22.526], [3.704, 9.524, 20.508], [0.803, 0.795, 16.908], [7.466, 3.798, 17.601], [3.739, 4.262, 22.474], [5.117, 7.758, 20.997], [7.699, 6.007, 22.096], [1.822, 9.064, 16.912], [1.302, 7.763, 22.516], [8.955, 2.511, 20.515], [5.111, 0.76, 20.996], [6.283, 4.438, 16.14], [2.407, 7.564, 18.672], [6.447, 6.603, 12.542], [10.361, 0.763, 20.999], [4.791, 0.914, 18.781], [5.78, 0.858, 16.636], [3.434, 9.55, 18.456], [6.552, 7.758, 22.522], [5.152, 6.512, 14.065], [10.256, 0.324, 13.501], [7.7, 9.512, 22.093], [3.566, 2.558, 18.361], [10.093, 0.802, 18.784], [2.163, 2.564, 16.694], [2.449, 6.01, 22.093], [6.226, 9.51, 20.708], [2.448, 2.512, 22.101], [8.987, 4.262, 22.47], [10.215, 4.09, 18.726], [1.295, 0.76, 22.525], [4.835, 8.057, 15.294], [10.11, 2.514, 16.722], [4.963, 9.566, 17.169], [4.768, 4.17, 18.969], [8.986, 0.76, 22.471], [0.789, 6.397, 16.866], [2.308, 0.711, 18.359], [3.692, 5.873, 18.527], [6.544, 0.76, 22.522], [1.206, 0.521, 14.914], [3.737, 0.763, 22.47], [1.299, 4.264, 22.528], [10.364, 7.763, 20.994], [8.827, 2.615, 18.334], [5.84, 7.686, 16.969], [10.363, 4.26, 21.002], [4.933, 7.688, 18.854], [8.954, 6.013, 20.51], [8.991, 7.764, 22.463], [3.707, 6.008, 20.51], [2.448, 9.515, 22.091], [3.704, 2.515, 20.515], [5.111, 4.257, 21.001], [7.649, 8.434, 17.173], [6.228, 6.006, 20.711], [0.828, 4.246, 16.976], [3.04, 6.616, 14.006], [7.444, 3.706, 14.712], [8.561, 9.737, 13.429], [6.824, 10.165, 12.12], [4.827, 4.568, 14.597], [4.129, 0.586, 15.175], [4.898, 5.849, 16.979], [2.928, 9.178, 14.486], [6.808, 6.396, 15.47], [8.671, 8.2, 15.042], [3.346, 2.667, 14.624]]}, "structure_after_r2SCAN": {"cell_angstrom": [10.5, 10.5, 28.0], "elements": "O O O O Si O Si O O O O O Si O O Si Si Si O Si Si O O O Si O Si O O Si O O O Si O O O O O Si Si O O Si O O O O O Si Si O O O O O O Si Si O Si O O O Si Si O O Si O O Si O Hf Hf O O O O O O O O O O O O Hf O O Hf Hf O O O Hf Hf O O Hf O Hf Hf O Hf Hf Hf Hf O O Hf O Hf O O O O O O O O O O Hf O O O O Hf Hf Hf Hf O O O O Hf O Hf O O Hf O O O Ca O O O La O Ca La", "tags": "010011110010000101000110111100010010000011101100100010111111000110101101212112222211122112221222111211121121112222121111211121222112122222212111111111111", "positions_angstrom": [[7.958, 3.794, 7.833], [5.77, 8.392, 10.3], [5.118, 6.359, 5.532], [9.864, 5.05, 6.282], [2.894, 9.71, 9.693], [0.839, 2.849, 9.982], [3.685, 4.705, 11.05], [6.85, 1.068, 14.77], [9.252, 0.925, 7.984], [0.346, 1.408, 5.851], [5.017, 3.996, 11.642], [6.62, 9.999, 7.846], [1.799, 3.466, 8.795], [5.679, 4.941, 7.621], [5.818, 0.955, 5.673], [10.47, 7.462, 12.316], [1.825, 1.175, 6.528], [4.479, 7.866, 11.214], [1.164, 7.209, 6.739], [4.845, 2.131, 6.224], [5.746, 4.946, 5.989], [6.559, 3.333, 9.854], [6.77, 2.232, 12.43], [1.703, 10.051, 6.534], [0.888, 1.344, 10.616], [1.516, 4.561, 14.677], [7.828, 6.167, 11.833], [7.778, 4.541, 11.811], [5.318, 7.782, 7.862], [0.31, 5.913, 7.313], [3.46, 8.271, 6.187], [8.961, 6.914, 12.784], [8.858, 8.914, 9.013], [5.643, 9.071, 8.795], [3.102, 8.74, 10.964], [2.117, 8.838, 8.613], [7.311, 4.863, 5.524], [4.976, 3.59, 5.472], [1.847, 2.175, 7.816], [2.095, 8.552, 7.014], [9.317, 7.49, 9.577], [0.518, 8.69, 13.223], [7.52, 0.319, 10.188], [9.296, 1.217, 6.354], [4.789, 8.399, 12.699], [3.125, 4.024, 9.665], [4.357, 10.012, 9.113], [9.771, 6.56, 8.339], [8.114, 6.69, 10.325], [6.4, 3.652, 8.305], [5.002, 7.804, 6.262], [8.697, 2.614, 5.778], [10.453, 7.744, 10.722], [8.28, 0.032, 5.805], [10.11, 0.399, 10.322], [1.048, 1.302, 12.212], [4.03, 6.307, 10.932], [8.827, 0.052, 9.338], [7.588, 2.248, 13.929], [0.792, 6.115, 12.566], [6.719, 10.214, 6.209], [3.318, 1.574, 5.951], [5.481, 2.404, 7.734], [2.667, 4.442, 12.317], [0.975, 7.838, 17.437], [8.514, 4.124, 6.336], [2.222, 0.606, 10.037], [6.064, 8.851, 5.584], [6.564, 3.524, 11.442], [9.128, 1.937, 13.619], [1.253, 4.799, 8.046], [1.975, 5.482, 13.427], [6.122, 2.614, 20.422], [8.742, 9.817, 17.95], [7.586, 2.612, 21.815], [7.468, 0.938, 17.608], [9.7, 10.048, 16.213], [0.869, 6.115, 20.425], [0.869, 9.619, 20.422], [0.872, 2.618, 20.432], [8.844, 9.628, 20.224], [3.633, 7.868, 22.181], [10.217, 8.283, 18.372], [4.847, 2.747, 16.456], [2.23, 4.519, 18.003], [6.439, 4.36, 22.244], [3.596, 9.629, 20.226], [0.731, 0.911, 16.684], [7.342, 3.909, 17.484], [3.631, 4.366, 22.192], [5.009, 7.863, 20.716], [7.591, 6.112, 21.814], [1.733, 9.14, 16.656], [1.194, 7.867, 22.234], [8.847, 2.616, 20.233], [5.003, 0.865, 20.714], [6.162, 4.468, 16.005], [2.281, 7.638, 18.42], [6.416, 6.586, 12.412], [10.253, 0.868, 20.717], [4.702, 1.005, 18.516], [5.707, 0.898, 16.414], [3.325, 9.611, 18.191], [6.444, 7.863, 22.24], [5.114, 6.525, 13.932], [10.209, 0.319, 13.403], [7.591, 9.616, 21.811], [3.481, 2.645, 18.099], [10.018, 0.899, 18.522], [2.07, 2.642, 16.466], [2.341, 6.115, 21.811], [6.118, 9.614, 20.426], [2.34, 2.616, 21.819], [8.879, 4.367, 22.188], [10.112, 4.194, 18.464], [1.187, 0.865, 22.243], [4.759, 8.096, 15.121], [10.009, 2.613, 16.464], [4.869, 9.64, 16.936], [4.664, 4.272, 18.676], [8.878, 0.864, 22.189], [0.658, 6.501, 16.58], [2.232, 0.788, 18.11], [3.561, 5.96, 18.256], [6.436, 0.865, 22.24], [1.222, 0.595, 14.74], [3.629, 0.868, 22.188], [1.19, 4.369, 22.246], [10.256, 7.868, 20.712], [8.735, 2.708, 18.086], [5.768, 7.76, 16.764], [10.255, 4.364, 20.72], [4.811, 7.775, 18.594], [8.846, 6.118, 20.228], [8.883, 7.869, 22.181], [3.598, 6.113, 20.228], [2.34, 9.62, 21.809], [3.596, 2.62, 20.234], [5.003, 4.361, 20.719], [7.563, 8.551, 16.933], [6.12, 6.111, 20.429], [0.727, 4.336, 16.728], [3.004, 6.664, 13.8], [7.368, 3.647, 14.659], [8.553, 9.708, 13.271], [6.75, 10.166, 12.106], [4.77, 4.583, 14.403], [4.142, 0.647, 14.85], [4.77, 5.94, 16.708], [2.903, 9.23, 14.261], [6.752, 6.42, 15.313], [8.661, 8.184, 14.901], [3.232, 2.68, 14.376]]}, "run_times": ["melt and quench of 2 cells with the learned potential PET-MAD, 64 runs (153 atoms): 2,078 to 5,791 s each on 4 vCPUs (AMD EPYC, Intel Xeon).", "r²SCAN relaxation, 127 runs (153 atoms): 92 to 796 s each on 16 vCPUs (AMD EPYC, Intel Xeon).", "HSE06 single point, 4 runs (153 atoms): 467 to 1,190 s each on 16 vCPUs (AMD EPYC, Intel Xeon)."]}